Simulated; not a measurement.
{"formula": "Y2GaAl", "space_group": "Fm-3m", "property": "relaxed structure and formation energy", "method": {"name": "r²SCAN", "program": "dft", "known_error": "On alloys and other crystals with few anions or none in our tests, it missed measured formation enthalpies by 0.05 eV per atom and volumes by 1.5% on average. Its competing phases and elements may have used any of our builds. Put on one zero, their energies agreed within 0.13 meV per atom in nine of ten, but about one magnetic run in fifty ended in another state."}, "notes": ["A learned potential took the relaxation's first steps, and DFT finished it. No distortion of lower symmetry was looked for, except any that an order of spins or orbitals brings, so the crystal may be unstable against one.", "The hull is built from a list of measured and predicted phases of these elements, in the same method. Most of those were relaxed by a learned potential and then loosely by DFT, which in a few left the potential's cell as it was.", "In our tests the cohesive energies of 22 transition metals missed by 0.4 eV per atom on average, and a compound carries its elements' errors in proportion.", "The states at the Fermi level are averaged over about 0.1 eV.", "The formation energy is relative to hcp Y (ferromagnetic in r²SCAN, unlike the real metal; the moments lower that metal by about 40 meV per Y atom), α-Ga and fcc Al."], "caution": "Some of these results are doubtful; see the notes after them.", "values": {"formation_energy_eV_per_atom": -0.529, "energy_above_hull_meV_per_atom": 98, "cohesive_energy_eV_per_atom": 4.2, "band_gap_eV": 0.0, "states_at_fermi_level_per_eV_per_atom": 0.37, "unenhanced_sommerfeld_coefficient_mJ_per_K2_per_mol_of_atoms": 0.86, "density_g_per_cm3": 4.94, "volume_Å3_per_atom": 23.07, "magnetic_order": "none", "dimensions_of_bonding": 3, "is_polar": false, "nearest_neighbours_Å": {"Y–Al": 3.11, "Y–Ga": 3.11}, "neighbours": {"Y": "4 Al at 3.11 Å, 4 Ga at 3.11 Å and 6 Y at 3.59 Å", "Ga": "8 Y at 3.11 Å [cube]", "Al": "8 Y at 3.11 Å [cube]"}, "shortest_distances_of_other_pairs_Å": {"Ga–Al": 3.59}, "lowest_mixture_of_other_formulas": [{"formula": "Y3Ga2", "space_group": "I4/mcm", "share_of_atoms": 0.625, "formation_energy_eV_per_atom": -0.653, "structure_is_from": "the Materials Project"}, {"formula": "YAl2", "space_group": "Fd-3m", "share_of_atoms": 0.375, "formation_energy_eV_per_atom": -0.581, "structure_is_from": "the Materials Project"}], "energy_above_that_mixture_meV_per_atom": 98}, "structure": {"cell": {"a": 7.173}, "sites": [["Y", "8c", 0.25, 0.25, 0.25], ["Ga", "4a", 0, 0, 0], ["Al", "4b", 0.5, 0.5, 0.5]], "relaxed_in": "r²SCAN", "before_relaxation": {"source": "a calculated one from the Alexandria database", "space_group": "Fm-3m", "cell": {"a": 7.195}, "sites": [["Y", "8c", 0.25, 0.25, 0.25], ["Ga", "4a", 0, 0, 0], ["Al", "4b", 0.5, 0.5, 0.5]]}}, "notes_on_the_results": {"notes": ["Another structure of this formula, one from Alexandria in space group P2_1/m, lies 94 meV per atom below the crystal. That structure has a formation energy of −0.623 eV per atom and 24.7 Å³ per atom, and is listed with 8 atoms in its primitive cell. On its own mesh of k-points, that structure's gap is zero in r²SCAN.", "The relaxed crystal is itself among the listed phases, one built by analogy with a form of Pm₂GaAl.", "No lower state came from starting with parallel spins."]}, "run_times": {"relaxation_and_ground_state": ["The learned potential PET-MAD, first guess at the structure, which DFT may not use (4 atoms): 14 s on 4 vCPUs (AMD EPYC).", "r²SCAN single point, 4 runs (4 atoms): from 5 s (7×7×7 k-mesh, light settings) to 9 s (7×7×7 k-mesh, spin-polarised, light settings) on 4 vCPUs (Intel Xeon), summing to 26 s.", "r²SCAN relaxation, 2 runs (4 atoms): 6 s (432 k-points, 2 steps) and 12 s (13×13×13 k-mesh, 4 steps) on 4 vCPUs (Intel Xeon).", "r²SCAN single point with band energies (4 atoms, 8×8×8 k-mesh, bands at 96 k-points): 8 s on 4 vCPUs (Intel Xeon).", "Together these used 4.4 vCPU-minutes."]}}